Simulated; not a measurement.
{"formula": "Bi2NiGeO6", "space_group": "R3", "property": "orbital make-up of the electronic states", "method": {"name": "r²SCAN+U (U = 2.4 eV on Ni), with Löwdin's projections of the states", "program": "our DFT code", "known_error": "In our tests on eleven compounds of Cr to Ni, VASP's U, which acts on other orbitals than our DFT code's, gave the d states 1 to 9 points more of the valence edge, in one made the lowest empty state another band's, and moved the d states' centre up by up to 0.4 eV and the anion's p down by up to 0.6 in the five where those were compared, while another choice of orbitals often changes a share by 10 to 60% of itself."}, "notes": ["Our DFT code projects the states on free atoms' orbitals, made orthogonal by Löwdin's method, and our own script averages over energy, so counts and shares are approximate.", "A shell's centre is the mean energy of the middle 80% of its filled states, over all its element's atoms, and its marks are the means around their 10% and 90% points. Its count includes its share of the bonds, so a formally empty shell has one too.", "What a shell has below the lowest energy that is counted, as in the 2s bands of N, O and F, is left out, so its count can be short.", "Energies are from the valence-band top, and states are counted down to −12 eV, or −17 for Bi 6s and Ge 4s. A shell may have gaps between its marks, so its centre is a mean and needn't be a level. Weight in a distant band can pull a mark far out, and the centre too.", "The U lowers the filled states of the shell that it acts on and raises the empty ones, so these figures depend on its size.", "The shares of the highest filled and the lowest empty state are means over any states that are degenerate with them. Those within 0.3 eV can differ, since a flatter band nearby can outweigh that state.", "The rest of the states lies in shells that aren't named, such as most elements' outer s, or in no orbital, as between the atoms. Most metals' empty p shells aren't projected on, so their neighbours' counts and shares take in part of that weight.", "These states are calculated without spin–orbit coupling, which would split Bi 6p.", "The remaining notes are on the crystal's structure and ground state.", "In our tests on oxides of divalent Mn or Ni, the gap in r²SCAN with a U was mostly too narrow, by up to 1.8 eV.", "With spin–orbit coupling a gap in r²SCAN+U is usually too narrow, so it needn't be nearer the real one than the gap without.", "r²SCAN+U can choose the wrong magnetic order, or give one to a crystal that really has none."], "structure": {"cell": {"a": 5.524, "c": 13.636}, "sites": [["Bi", "3a", 0, 0, 0], ["Bi", "3a", 0, 0, 0.5005], ["Ni", "3a", 0, 0, 0.2257], ["Ge", "3a", 0, 0, 0.721], ["O", "9b", 0.0006, 0.441, 0.4559], ["O", "9b", 0.115, 0.7487, 0.2945]], "relaxed_in": "r²SCAN+U (U = 2.4 eV on Ni)", "starting_structure": "a calculated one from the Alexandria database"}, "values": {"filled_shells": {"Bi 6s": {"electrons_per_atom": 1.8, "centre_eV": -8.36, "lower_mark_eV": -9.9, "upper_mark_eV": -0.9}, "Bi 6p": {"electrons_per_atom": 1.3, "centre_eV": -3.7, "lower_mark_eV": -5.6, "upper_mark_eV": -1.4}, "Ni 3d": {"electrons_per_atom": 8.2, "centre_eV": -2.8, "lower_mark_eV": -5.3, "upper_mark_eV": -0.9}, "Ge 4s": {"electrons_per_atom": 0.6, "centre_eV": -7.81, "lower_mark_eV": -9.5, "upper_mark_eV": -5.0}, "Ge 4p": {"electrons_per_atom": 0.9, "centre_eV": -4.95, "lower_mark_eV": -6.2, "upper_mark_eV": -2.4}, "O 2p": {"electrons_per_atom": 5.0, "centre_eV": -2.81, "lower_mark_eV": -6.3, "upper_mark_eV": -0.6}}, "shares_within_0.3_eV_of_the_valence_band_top_percent": {"O 2p": 77, "Bi 6s": 10, "Ni 3d": 8, "Bi 6p": 2, "the rest": 2}, "shares_within_0.3_eV_of_the_conduction_band_bottom_percent": {"Ni 3d": 52, "Bi 6p": 22, "O 2p": 10, "Ge 4s": 4, "the rest": 11}, "shares_of_the_highest_filled_state_percent": {"O 2p": 79, "Bi 6s": 11, "Ni 3d": 7, "Bi 6p": 1, "the rest": 1}, "shares_of_the_lowest_empty_state_percent": {"Bi 6p": 37, "Ni 3d": 35, "O 2p": 10, "Ge 4s": 2, "the rest": 15}}, "ground_state": {"method": "r²SCAN+U", "program": "our DFT code", "energy_above_hull_meV_per_atom": 66, "magnetic_order": "antiferromagnetic"}, "run_times": {"this_property": ["Our DFT code, r²SCAN+U single point with density of states (20 atoms, 100 k-points, 700-point k-mesh for the density of states, spin-polarised): 4.3 min on 16 vCPUs (AMD EPYC)."]}}